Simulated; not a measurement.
{"film": "amorphous In–Ga–Zn oxide (In:Ga:Zn = 2:1:1)", "defect": "one H in an oxygen vacancy", "method": "Plane-wave PAW DFT in VASP 6.6.1, with the potentials In_d, Ga_d_GW, Zn, O and H, at 450 eV, in a periodic amorphous cell of about 72 metal atoms, made self-consistent at the one k-point (¼, ¼, ¼). Each run begins with a rough one in PBEsol, which in a charged cell gives a BRMIX warning, as it starts from neutral atoms. Every run is a single point at a structure that r²SCAN relaxed in our DFT code, in a cell that a learned potential had quenched. A defect's structure is a minimum from a search about one site. It needn't be the lowest there, nor its charge the stable one. The cell has one defect for about 100 O, and a uniform background cancels any charge. Its O are matched to the perfect film's by the least movement, which also names any vacant site, and a distance from the defect is from the nearest of that site and its H. r²SCAN and LAK are meta-GGAs, and HSE06 is a screened hybrid. A shift is a core electron's binding energy, as XPS sees it, less its element's mean in the perfect cell. An initial-state shift has no hole, and is that of the depth of r²SCAN's 1s level, for the metals too. A shift with the hole comes from the cost in total energy of taking an electron from one atom's O 1s, In 3d, Ga 2p or Zn 2p shell and out of the cell, while the valence electrons relax, without spin, and the atoms and the other core electrons are held. That cost less the 1s level's depth is set against its mean over eight O, or two atoms of that metal, drawn at random from the perfect cell, and the difference is added to the initial-state shift. A defect's cell is aligned with the perfect one on the levels of the half of the atoms that lie furthest from the defect. The atoms described are any hydroxyl's O, the nearest metal to any H on metal and, where electrons are trapped, the nearby metal or pair of metals whose spheres gain most s electrons in r²SCAN. Beside an H, those must also match the metals that hold the electrons in our DFT code. If that leaves no O or no metal, the most changed one is added, which is that within 4 Å whose 1s level the defect moves most, up or down. In, Ga and Zn count as bonded to O within 2.65, 2.35 and 2.5 Å, and to H within 2.45, 2.2 and 2.25, and H to O within 1.3.", "film's_making": "The film is modelled by 8 cubic, periodic and stoichiometric cells of 171 atoms, with no surface and no hydrogen of their own. A learned potential cooled each from a melt, at 10 K/ps from 1,900 to 700 K, at no pressure. r²SCAN relaxed the cells to zero pressure, though a cube keeps a shear stress of about 1 GPa, and aged them: it put a vacancy (neutral, and +2) or a proton at each O, or a hydride beside each metal atom, relaxed, undid that and relaxed again, and kept any form that was over 0.04 eV lower with no O–O or metal–metal bond. A wider search can still find lower ones. A sputtered or ALD film isn't made so, and its structure may differ.", "known_errors": "An initial-state shift can have the wrong sign beside a defect: in our first 450 or so defects, r²SCAN's hole added 0.4 to 1.0 eV at a hydroxyl, and took 0.3 to 1.0 eV from a metal with trapped electrons, 0.2 ± 0.1 from a hydride's metal and 0.1 ± 0.2 from an O beside a vacancy. Beside a charged defect that was alone, with no free carriers, the shifts would be roughly 0.2 eV higher for each positive charge and lower for each negative one, which can be 100% of them, and that isn't added. The few drawn atoms leave the zero of the shifts with a hole unsure by about 0.04 eV, or 8% of a shift of 0.5 eV. In five defects' cells, a cutoff of 600 eV or four k-points moved r²SCAN's shifts by at most 0.01 eV, or 2% of their mean size. Between gases, such shifts were within about 5% of those of PySCF with all electrons, though each metal had only two or three gases. No larger cell was tried, and no second code has repeated a film.", "lab_check": "Against hydroxyls' measured O 1s shifts in eight crystalline hydroxides and oxyhydroxides, r²SCAN's were 14% (0.16 eV) off on average, mostly too small, which passes our bar of 25%. LAK's and HSE06's were 12% off. In amorphous InGaZnO₄, ZnGa₂O₄ and ZnAl₂O₄, seven separations of O 1s from a metal's line, less the same in that metal's own oxide, were 92% (0.23 eV) off in r²SCAN, which misses that bar, though the sources themselves scatter by 0.1 to 0.3 eV. The shifts of metal–metal bonds in GaSe and InSe had the right sign and were 33% too small, but are too few for a test. No shift at a vacancy or a hydride was checked.", "series": "XPS shifts: single H atoms in oxygen vacancies in amorphous In–Ga–Zn oxide (In:Ga:Zn = 2:1:1)", "cell": {"name": "cell 8, site 147", "atoms_with_no_defect": "In36 Ga18 Zn18 O99", "side_Å": 12.94, "film's_density_g/cm³": 6.1}, "charge": "+1", "hydrogen_is": "H on metal", "metals_about_the_vacant_site_in_the_perfect_film": "InGa2Zn", "atoms_within_4_Å_of_the_defect_or_described_below,_by_their_numbers_in_this_cell,_xyz_in_Å": "the vacant site: 0.02 -0.14 0.15; H 170: 0.00 0.00 0.00; Ga 45: 1.09 0.36 1.46; Zn 65: -1.62 -0.34 0.80; In 14: 0.50 1.45 -1.24; O 90: -0.63 0.60 2.30; O 121: 2.52 -0.35 0.47; O 74: 1.32 2.15 0.66; O 101: -1.88 -1.58 -1.10; O 155: -0.73 0.56 -2.66; O 122: -1.42 -2.26 1.38; Ga 47: 0.00 -3.08 0.39; O 168: 0.66 -2.79 -1.29; O 118: -1.48 2.86 -0.20; O 106: -3.22 0.41 -0.05; O 110: 1.82 -0.45 2.99; O 105: 2.36 0.94 -2.24; O 91: 1.46 -3.01 1.44; In 1: -2.75 0.00 -2.32; In 34: -0.87 -2.46 -2.71; In 7: -0.06 3.70 1.15; In 28: 3.23 -1.86 1.74; O 150: 0.34 3.17 -2.41", "atoms": [{"line": "O 1s of atom 91", "is": "the most changed O within 4 Å", "neighbours_(and_how_many_O_each_metal_has)": "Ga at 1.80 Å (4 O), Ga at 1.89 Å (5 O), In at 2.13 Å (6 O)", "from_the_defect_Å": 3.46, "in_the_perfect_film": "Ga at 1.85 Å (4 O), Ga at 1.89 Å (5 O), In at 2.36 Å (6 O), In at 2.39 Å (6 O)", "moved_from_there_Å": 0.83, "initial-state_shift_in_r²SCAN_eV": -0.57, "of_which_the_change_from_the_perfect_film_eV": -0.99, "shift_with_the_hole_eV": {"r²SCAN": -0.28, "LAK": -0.29, "HSE06": -0.31}}, {"line": "Zn 2p of atom 65", "is": "the nearest metal to an H on metal", "neighbours": "O at 1.96, 2.02, 2.03 and 2.29 Å; H at 1.84 Å; nearest metal Ga at 2.88 Å", "from_the_defect_Å": 1.77, "in_the_perfect_film": "O at 1.92, 1.95, 1.97 and 2.10 Å; nearest metal Ga at 2.85 Å", "moved_from_there_Å": 0.51, "initial-state_shift_in_r²SCAN_eV": 0.61, "of_which_the_change_from_the_perfect_film_eV": 0.28, "shift_with_the_hole_eV": {"r²SCAN": 0.41, "LAK": 0.42, "HSE06": 0.44}}], "other_atoms_within_4_Å": {"columns": "the atom (and its neighbours), its distance from the defect in Å, its initial-state shift in r²SCAN, and the change in that from the perfect film, in eV", "rows": ["Ga 45 (4 O and 1 H, was 5 O) 1.77 0.51 0.08", "In 14 (5 O and 1 H, was 6 O) 1.97 0.48 0.24", "O 90 (Ga2Zn, was Ga2Zn2) 2.37 0.33 0.01", "O 121 (In2Ga) 2.53 -0.45 0.00", "O 74 (In3Ga) 2.61 1.00 -0.09", "O 101 (In3Zn, was In3Ga) 2.69 -0.47 -0.46", "O 155 (In3) 2.81 -0.07 0.03", "O 122 (In2GaZn) 2.84 0.36 0.31", "Ga 47 (4 O, was 5 O) 2.95 -0.02 -0.33", "O 168 (In2Ga, was In3Ga) 3.08 0.02 -0.11", "O 118 (In4) 3.23 0.12 -0.14", "O 106 (In2GaZn) 3.24 0.23 -0.27", "O 110 (In3Ga) 3.38 0.01 -0.15", "O 105 (In4) 3.39 0.10 0.12", "In 1 (6 O) 3.60 -0.11 -0.29", "In 34 (5 O) 3.77 0.02 -0.20", "In 7 (5 O) 3.88 0.32 -0.08", "In 28 (6 O) 3.97 -0.37 -0.25", "O 150 (In4) 4.00 0.17 -0.03"]}, "initial-state_shifts_in_r²SCAN_of_the_cell's_98_O": {"mean_change_from_the_perfect_film_of_the_13_within_4_Å_eV": -0.14, "greatest_eV": {"here": 1.0, "at_the_same_sites_in_the_perfect_film": 1.08}, "number_over_+0.8_eV": {"here": 2, "at_the_same_sites_in_the_perfect_film": 3}}, "rough_addition_to_the_shifts_beside_the_defect_if_it_were_alone,_with_no_background_or_free_carriers,_as_a_point_charge_in_the_film's_calculated_static_permittivity_eV": 0.19, "mean_seconds_for_one_hole_on_16_vCPUs,_with_the_last_two_starting_from_r²SCAN's_orbitals": {"the start in PBEsol": 234, "r²SCAN": 437, "LAK": 646, "HSE06": 3030}, "run_times": ["r²SCAN ground state, with core levels and field gradients, in VASP, 2 runs (171 atoms): 374 to 1,074 s each on 16 vCPUs (AMD EPYC, Intel Xeon).", "single points with a core hole in r²SCAN, then LAK, then HSE06, in VASP, 2 runs (171 atoms): 4,257 to 4,442 s each on 16 vCPUs (AMD EPYC).", "LAK ground state, with core levels and field gradients, in VASP (171 atoms): 1,401 s on 16 vCPUs (AMD EPYC).", "HSE06 ground state, with core levels and field gradients, in VASP (171 atoms): 4,627 s on 16 vCPUs (AMD EPYC)."]}